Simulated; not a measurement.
{"material": "amorphous Co₇₁B₁₆Nb₁₃", "nominal_atomic_percent": {"B": 16.0, "Co": 71.0, "Nb": 13.0}, "how_its_cells_were_made": "The learned potential PET-OMat-S 1.0 cooled 4 melts of about 100 atoms (starting temperature 3100 to 3700 K) at 85 to 100 K/ps, with its pressure corrected to DFT's, to 45% of their starting temperature, and then to 300 K in a few ps. VASP, in r²SCAN at one k-point, with collinear spin from a ferromagnetic start, then relaxed each glass's atoms and volume at 0 K. So fast a quench leaves more disorder than a real glass has, and the composition may really crystallise or unmix.", "cell": "Number 3 of 4. One cell's values scatter about the glass's.", "atoms_in_the_cell": {"B": 16, "Co": 71, "Nb": 13}, "structure": {"method": "A learned potential's quench, relaxed in r²SCAN by VASP.", "cubic_cell_side_angstrom": 10.28, "positions_angstrom": {"B": [[0.53, 5.09, 5.9], [7.21, 9.28, 4.13], [7.49, 3.33, 6.83], [6.75, 0.66, 4.47], [7.6, 7.12, 0.75], [3.0, 0.85, 3.32], [7.58, 3.85, 2.63], [3.1, 3.54, 5.27], [8.82, 6.27, 4.07], [7.15, 9.91, 9.69], [0.12, 5.44, 2.35], [0.74, 8.15, 4.28], [0.09, 9.74, 4.09], [9.69, 2.48, 4.31], [0.2, 8.43, 0.62], [4.19, 2.37, 9.51]], "Co": [[6.2, 9.96, 7.87], [7.27, 7.71, 6.98], [0.49, 6.19, 4.21], [2.84, 3.41, 0.88], [10.05, 0.07, 1.58], [9.52, 6.64, 0.92], [2.52, 1.53, 5.33], [7.21, 5.33, 7.39], [6.7, 2.05, 2.99], [9.37, 8.62, 5.53], [1.93, 1.33, 1.65], [9.0, 2.19, 2.24], [4.08, 0.18, 9.06], [9.02, 4.33, 1.24], [8.47, 9.41, 8.15], [7.39, 7.4, 4.65], [7.28, 0.44, 1.42], [1.74, 9.43, 2.91], [4.91, 8.15, 7.75], [0.34, 2.4, 8.32], [5.35, 6.39, 6.24], [2.97, 2.87, 3.26], [8.66, 0.33, 3.7], [0.22, 2.32, 0.36], [3.94, 2.13, 7.52], [4.0, 7.83, 9.79], [9.05, 6.1, 6.11], [0.78, 3.44, 2.34], [2.6, 8.85, 7.99], [6.65, 7.88, 9.35], [7.73, 10.16, 6.04], [9.46, 3.63, 6.4], [3.05, 6.35, 8.05], [4.45, 4.75, 4.46], [7.08, 8.41, 2.3], [0.83, 1.29, 3.66], [1.38, 7.23, 1.85], [3.73, 8.16, 2.0], [5.24, 5.85, 8.76], [3.38, 5.84, 0.46], [1.35, 7.29, 9.54], [4.52, 4.28, 6.86], [7.1, 2.94, 0.71], [2.27, 1.76, 9.56], [2.56, 7.43, 4.05], [7.56, 5.95, 2.52], [6.08, 1.38, 9.5], [9.2, 4.31, 3.77], [7.87, 2.26, 5.13], [5.71, 8.96, 5.54], [3.52, 7.85, 5.99], [4.03, 10.24, 6.57], [8.21, 1.61, 7.74], [0.69, 5.12, 7.92], [1.89, 3.27, 6.92], [7.16, 5.38, 10.16], [8.65, 1.13, 9.98], [8.55, 8.86, 0.39], [1.65, 9.52, 5.53], [5.44, 9.4, 0.64], [2.5, 5.5, 5.81], [5.52, 10.04, 3.1], [9.45, 8.12, 2.9], [3.04, 4.13, 8.81], [1.96, 0.74, 7.49], [5.53, 6.8, 1.08], [6.21, 3.43, 8.4], [1.1, 3.6, 4.7], [3.69, 9.56, 4.29], [4.99, 4.02, 10.23], [6.07, 1.7, 6.71]], "Nb": [[0.99, 4.91, 0.1], [0.97, 7.4, 6.73], [5.33, 4.28, 2.27], [10.12, 1.01, 6.11], [9.08, 6.95, 8.77], [4.54, 1.47, 1.43], [4.84, 2.01, 4.61], [2.35, 9.52, 0.41], [8.78, 3.88, 8.98], [6.88, 4.65, 4.85], [5.16, 7.05, 3.68], [0.3, 9.87, 8.99], [2.53, 5.27, 2.88]]}}, "density": {"method": "The volume that VASP's r²SCAN gave after the learned potential's quench.", "known_error": "Against 31 measured amorphous metals it was 3% high on average, and its root-mean-square error in a change was 9%.", "g_per_cm3": 8.51}}